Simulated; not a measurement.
{"series": "on amorphous SiO₂ with 4.1 OH per nm²: first Si(nPr)L₃ binds at O–H and loses L as HL; and in this step the grafted group loses L as HL to another O–H", "what_changes": "the ligand L", "about": "These values are gathered from the members' own records, and the series may have further members that aren't given here. A pair of members is compared in the methods that have both. The methods disagree on it if two put it in opposite orders, each by more than any stated margin, and it's otherwise too close to tell if one is within that margin. Signs are counted likewise. A percentage is null where the mean size is within the margin. Agreement between methods doesn't show that they're right.", "quantities": [{"quantity": "the barrier from the lowest earlier minimum on the surface to the saddle, in eV", "methods_and_checks": ["Plane-wave PAW DFT on slabs in the DFT code, with no zero-point terms. A learned potential proposed the structures, r²SCAN+rVV10 converged them, and any other method is a single point on those. This sort of step missed our check against measurements. Against 4 measured apparent activation energies, of silanes with silica's OH and of water with Al–CH₃, with zero-point terms added, r²SCAN+rVV10 was off by 0.27 eV on average (31% of their mean size), and too low in 2. On the same structures the error was 0.26 eV (30%) in HSE06-D3(BJ), 0.28 eV (33%) in rev-vdW-DF2, 0.48 eV (56%) in RPBE. Of 5 differences over 0.3 eV between those cases, r²SCAN+rVV10 had the right sign in 3, and was off by 0.45 eV (55%) on average. One reference was measured in supercritical CO₂, and one is our slope through two measured rates. No barrier of a metal precursor, or on a nitride, was checked. As a rough test of energies, one molecule's ligand exchanges in r²SCAN+rVV10 released this share of a whole cycle's measured heat, which includes the film's condensation: 72% for Al₂O₃. RPBE has no dispersion term, so can put a state that dispersion binds, as it does a large adsorbed molecule, far too high. The methods' agreement is therefore also counted without it. A value “on a cluster” is a hybrid's on the slab, corrected to the named method on a cluster that is cut from it, and so isn't independent of that hybrid's."], "members": [{"member": "Cl", "note": "Its own record lists a doubt. Its first exchange was kept to paired silanols, and so may be at another site than that exchange's own record has. It lies at whichever site of one amorphous patch its own search chose, so a difference from another member can be that of their sites.", "r²SCAN+rVV10": 1.33, "CCSD(T) on a cluster": 1.53, "HSE06-D3(BJ)": 1.47, "rev-vdW-DF2": 1.28, "RPBE": 1.4, "ωB97M-V": 1.48}, {"member": "OMe", "note": "Its first exchange was kept to paired silanols, and so may be at another site than that exchange's own record has. It lies at whichever site of one amorphous patch its own search chose, so a difference from another member can be that of their sites.", "r²SCAN+rVV10": 1.21, "CCSD(T) on a cluster": 1.44, "HSE06-D3(BJ)": 1.37, "rev-vdW-DF2": 1.2, "RPBE": 1.4, "ωB97M-V": 1.42}], "agreement": {"margin": 0.03, "all methods but CCSD(T) on a cluster and RPBE": {"on_each_member's_sign": {"agree": 2, "disagree": 0}, "on_each_pair's_order": {"agree": 1, "disagree": 0}}, "all methods": {"on_each_member's_sign": {"agree": 2, "disagree": 0}, "on_each_pair's_order": {"agree": 0, "disagree": 0, "too_close_to_tell": 1}}, "HSE06-D3(BJ) against r²SCAN+rVV10": {"on_each_member's_sign": {"agree": 2, "disagree": 0}, "on_each_pair's_order": {"agree": 1, "disagree": 0}, "mean_difference": 0.15, "mean_absolute_difference_as_percent_of_the_mean_size": 11.8, "mean_absolute_difference_in_changes_between_members_as_percent_of_their_mean_size": 16.7}, "rev-vdW-DF2 against r²SCAN+rVV10": {"on_each_member's_sign": {"agree": 2, "disagree": 0}, "on_each_pair's_order": {"agree": 1, "disagree": 0}, "mean_difference": -0.03, "mean_absolute_difference_as_percent_of_the_mean_size": 2.4, "mean_absolute_difference_in_changes_between_members_as_percent_of_their_mean_size": 33.3}, "ωB97M-V against r²SCAN+rVV10": {"on_each_member's_sign": {"agree": 2, "disagree": 0}, "on_each_pair's_order": {"agree": 1, "disagree": 0}, "mean_difference": 0.18, "mean_absolute_difference_as_percent_of_the_mean_size": 14.2, "mean_absolute_difference_in_changes_between_members_as_percent_of_their_mean_size": 50.0}, "CCSD(T) on a cluster against r²SCAN+rVV10": {"on_each_member's_sign": {"agree": 2, "disagree": 0}, "on_each_pair's_order": {"agree": 1, "disagree": 0}, "mean_difference": 0.215, "mean_absolute_difference_as_percent_of_the_mean_size": 16.9, "mean_absolute_difference_in_changes_between_members_as_percent_of_their_mean_size": 25.0}, "RPBE against r²SCAN+rVV10": {"on_each_member's_sign": {"agree": 2, "disagree": 0}, "on_each_pair's_order": {"agree": 0, "disagree": 0, "too_close_to_tell": 1}, "mean_difference": 0.13, "mean_absolute_difference_as_percent_of_the_mean_size": 10.2, "mean_absolute_difference_in_changes_between_members_as_percent_of_their_mean_size": 100.0}}}, {"quantity": "the largest rise on the whole way from the reactants to the products, any desorption included, in eV", "methods_and_checks": ["Plane-wave PAW DFT on slabs in the DFT code, with no zero-point terms. A learned potential proposed the structures, r²SCAN+rVV10 converged them, and any other method is a single point on those. This sort of step missed our check against measurements. Against 4 measured apparent activation energies, of silanes with silica's OH and of water with Al–CH₃, with zero-point terms added, r²SCAN+rVV10 was off by 0.27 eV on average (31% of their mean size), and too low in 2. On the same structures the error was 0.26 eV (30%) in HSE06-D3(BJ), 0.28 eV (33%) in rev-vdW-DF2, 0.48 eV (56%) in RPBE. Of 5 differences over 0.3 eV between those cases, r²SCAN+rVV10 had the right sign in 3, and was off by 0.45 eV (55%) on average. One reference was measured in supercritical CO₂, and one is our slope through two measured rates. No barrier of a metal precursor, or on a nitride, was checked. As a rough test of energies, one molecule's ligand exchanges in r²SCAN+rVV10 released this share of a whole cycle's measured heat, which includes the film's condensation: 72% for Al₂O₃. RPBE has no dispersion term, so can put a state that dispersion binds, as it does a large adsorbed molecule, far too high. The methods' agreement is therefore also counted without it. A value “on a cluster” is a hybrid's on the slab, corrected to the named method on a cluster that is cut from it, and so isn't independent of that hybrid's."], "members": [{"member": "Cl", "note": "Its own record lists a doubt. Its first exchange was kept to paired silanols, and so may be at another site than that exchange's own record has. It lies at whichever site of one amorphous patch its own search chose, so a difference from another member can be that of their sites.", "r²SCAN+rVV10": 1.33, "CCSD(T) on a cluster": 1.53, "HSE06-D3(BJ)": 1.47, "rev-vdW-DF2": 1.28, "RPBE": 1.4, "ωB97M-V": 1.48}, {"member": "OMe", "note": "Its first exchange was kept to paired silanols, and so may be at another site than that exchange's own record has. It lies at whichever site of one amorphous patch its own search chose, so a difference from another member can be that of their sites.", "r²SCAN+rVV10": 1.21, "CCSD(T) on a cluster": 1.44, "HSE06-D3(BJ)": 1.37, "rev-vdW-DF2": 1.2, "RPBE": 1.4, "ωB97M-V": 1.42}], "agreement": {"margin": 0.03, "all methods but CCSD(T) on a cluster and RPBE": {"on_each_member's_sign": {"agree": 2, "disagree": 0}, "on_each_pair's_order": {"agree": 1, "disagree": 0}}, "all methods": {"on_each_member's_sign": {"agree": 2, "disagree": 0}, "on_each_pair's_order": {"agree": 0, "disagree": 0, "too_close_to_tell": 1}}, "HSE06-D3(BJ) against r²SCAN+rVV10": {"on_each_member's_sign": {"agree": 2, "disagree": 0}, "on_each_pair's_order": {"agree": 1, "disagree": 0}, "mean_difference": 0.15, "mean_absolute_difference_as_percent_of_the_mean_size": 11.8, "mean_absolute_difference_in_changes_between_members_as_percent_of_their_mean_size": 16.7}, "rev-vdW-DF2 against r²SCAN+rVV10": {"on_each_member's_sign": {"agree": 2, "disagree": 0}, "on_each_pair's_order": {"agree": 1, "disagree": 0}, "mean_difference": -0.03, "mean_absolute_difference_as_percent_of_the_mean_size": 2.4, "mean_absolute_difference_in_changes_between_members_as_percent_of_their_mean_size": 33.3}, "ωB97M-V against r²SCAN+rVV10": {"on_each_member's_sign": {"agree": 2, "disagree": 0}, "on_each_pair's_order": {"agree": 1, "disagree": 0}, "mean_difference": 0.18, "mean_absolute_difference_as_percent_of_the_mean_size": 14.2, "mean_absolute_difference_in_changes_between_members_as_percent_of_their_mean_size": 50.0}, "CCSD(T) on a cluster against r²SCAN+rVV10": {"on_each_member's_sign": {"agree": 2, "disagree": 0}, "on_each_pair's_order": {"agree": 1, "disagree": 0}, "mean_difference": 0.215, "mean_absolute_difference_as_percent_of_the_mean_size": 16.9, "mean_absolute_difference_in_changes_between_members_as_percent_of_their_mean_size": 25.0}, "RPBE against r²SCAN+rVV10": {"on_each_member's_sign": {"agree": 2, "disagree": 0}, "on_each_pair's_order": {"agree": 0, "disagree": 0, "too_close_to_tell": 1}, "mean_difference": 0.13, "mean_absolute_difference_as_percent_of_the_mean_size": 10.2, "mean_absolute_difference_in_changes_between_members_as_percent_of_their_mean_size": 100.0}}}, {"quantity": "the reaction energy, in eV", "methods_and_checks": ["Plane-wave PAW DFT on slabs in the DFT code, with no zero-point terms. A learned potential proposed the structures, r²SCAN+rVV10 converged them, and any other method is a single point on those. This sort of step missed our check against measurements. Against 4 measured apparent activation energies, of silanes with silica's OH and of water with Al–CH₃, with zero-point terms added, r²SCAN+rVV10 was off by 0.27 eV on average (31% of their mean size), and too low in 2. On the same structures the error was 0.26 eV (30%) in HSE06-D3(BJ), 0.28 eV (33%) in rev-vdW-DF2, 0.48 eV (56%) in RPBE. Of 5 differences over 0.3 eV between those cases, r²SCAN+rVV10 had the right sign in 3, and was off by 0.45 eV (55%) on average. One reference was measured in supercritical CO₂, and one is our slope through two measured rates. No barrier of a metal precursor, or on a nitride, was checked. As a rough test of energies, one molecule's ligand exchanges in r²SCAN+rVV10 released this share of a whole cycle's measured heat, which includes the film's condensation: 72% for Al₂O₃. RPBE has no dispersion term, so can put a state that dispersion binds, as it does a large adsorbed molecule, far too high. The methods' agreement is therefore also counted without it. A value “on a cluster” is a hybrid's on the slab, corrected to the named method on a cluster that is cut from it, and so isn't independent of that hybrid's."], "members": [{"member": "Cl", "note": "Its own record lists a doubt. Its first exchange was kept to paired silanols, and so may be at another site than that exchange's own record has. It lies at whichever site of one amorphous patch its own search chose, so a difference from another member can be that of their sites.", "r²SCAN+rVV10": 0.58, "CCSD(T) on a cluster": 0.48, "HSE06-D3(BJ)": 0.67, "rev-vdW-DF2": 0.56, "RPBE": 0.21, "ωB97M-V": 0.54}, {"member": "OMe", "note": "Its first exchange was kept to paired silanols, and so may be at another site than that exchange's own record has. It lies at whichever site of one amorphous patch its own search chose, so a difference from another member can be that of their sites.", "r²SCAN+rVV10": 0.7, "CCSD(T) on a cluster": 0.67, "HSE06-D3(BJ)": 0.75, "rev-vdW-DF2": 0.7, "RPBE": 0.11, "ωB97M-V": 0.69}], "agreement": {"margin": 0.03, "all methods but CCSD(T) on a cluster and RPBE": {"on_each_member's_sign": {"agree": 2, "disagree": 0}, "on_each_pair's_order": {"agree": 1, "disagree": 0}}, "all methods": {"on_each_member's_sign": {"agree": 2, "disagree": 0}, "on_each_pair's_order": {"agree": 0, "disagree": 1}}, "HSE06-D3(BJ) against r²SCAN+rVV10": {"on_each_member's_sign": {"agree": 2, "disagree": 0}, "on_each_pair's_order": {"agree": 1, "disagree": 0}, "mean_difference": 0.07, "mean_absolute_difference_as_percent_of_the_mean_size": 10.9, "mean_absolute_difference_in_changes_between_members_as_percent_of_their_mean_size": 33.3}, "rev-vdW-DF2 against r²SCAN+rVV10": {"on_each_member's_sign": {"agree": 2, "disagree": 0}, "on_each_pair's_order": {"agree": 1, "disagree": 0}, "mean_difference": -0.01, "mean_absolute_difference_as_percent_of_the_mean_size": 1.6, "mean_absolute_difference_in_changes_between_members_as_percent_of_their_mean_size": 16.7}, "ωB97M-V against r²SCAN+rVV10": {"on_each_member's_sign": {"agree": 2, "disagree": 0}, "on_each_pair's_order": {"agree": 1, "disagree": 0}, "mean_difference": -0.025, "mean_absolute_difference_as_percent_of_the_mean_size": 3.9, "mean_absolute_difference_in_changes_between_members_as_percent_of_their_mean_size": 25.0}, "CCSD(T) on a cluster against r²SCAN+rVV10": {"on_each_member's_sign": {"agree": 2, "disagree": 0}, "on_each_pair's_order": {"agree": 1, "disagree": 0}, "mean_difference": -0.065, "mean_absolute_difference_as_percent_of_the_mean_size": 10.2, "mean_absolute_difference_in_changes_between_members_as_percent_of_their_mean_size": 58.3}, "RPBE against r²SCAN+rVV10": {"on_each_member's_sign": {"agree": 2, "disagree": 0}, "on_each_pair's_order": {"agree": 0, "disagree": 1}, "mean_difference": -0.48, "mean_absolute_difference_as_percent_of_the_mean_size": 75.0, "mean_absolute_difference_in_changes_between_members_as_percent_of_their_mean_size": 183.3}}}]}